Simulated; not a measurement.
{"formula": "Mg2FeGa3", "space_group": "Cmcm", "property": "magnetocrystalline anisotropy and orbital moments", "method": {"name": "r²SCAN with spin–orbit coupling, in the projected form, by second variation, summed by tetrahedra", "program": "dft", "known_error": "On 20 ferromagnetic metals in our tests, given their measured structures and orders, it had the measured easy direction for 16 and the anisotropy constant within a factor of two for 10, but another order can reverse its sign. r²SCAN has no unique form for spins that can tilt. On 60 random magnets with small cells, in the DFT code but with smearing, older PAW data and coarser k-meshes, the spin–orbit part in its multicollinear form, which we trust less, differed from the projected form's by a median of 21%, and had the other sign for 6. In the projected form, second variation came within 10% of self-consistent runs for 56 of the 58 of those that had both."}, "notes": ["The anisotropy field is 2K/M, the magnetic hardness is √(K/μ₀M²), and the bound on the energy product is for a coercivity as large as that field.", "The anisotropy is for 0 K, and includes the dipolar energy. We haven't tested the orbital moments against measurements.", "An element's sites are numbered as they come in the structure.", "The remaining notes are on the crystal's structure and ground state.", "r²SCAN puts the magnetic metals Cr, Fe and Co too low in energy beside many of their compounds, so one that has been made can seem unstable, most of all where that element is among its competing phases.", "r²SCAN can give a metal moments that are too large, or that the real one lacks, and can choose the wrong order."], "values": {"anisotropy_constant_MJ_per_m3": 0.19, "anisotropy_energy_meV_per_magnetic_atom": 0.12, "easy_axis": "a", "hard_axis": "b", "direction_is_clear_of_the_k_point_error": true, "anisotropy_field_T": 1.9, "magnetic_hardness_parameter": 1.94, "bound_on_the_energy_product_kJ_per_m3": 13, "spin_magnetisation_T": 0.25, "orbital_moments_μB": {"spins along a": {"Fe": 0.065, "Ga2": -0.002}, "spins along c": {"Fe": 0.064, "Ga2": -0.002}}}, "structure": {"cell": {"a": 5.392, "b": 8.579, "c": 8.435}, "sites": [["Mg", "8f", 0, 0.3263, 0.0659], ["Fe", "4c", 0, 0.8412, 0.25], ["Ga", "4a", 0, 0, 0], ["Ga", "8g", 0.2356, 0.5903, 0.25]], "relaxed_in": "r²SCAN", "starting_structure": "a calculated one, made by putting other elements into a structure from the Materials Project or the Crystallography Open Database and relaxing it with the learned potential PET-OMat"}, "ground_state": {"method": "r²SCAN", "program": "dft", "energy_above_hull_meV_per_atom": 9, "magnetic_order": "ferromagnetic"}, "notes_on_the_results": {"notes": ["Spin–orbit coupling is added to the collinear state by second variation. In r²SCAN the spin moments within atomic spheres are Mg −0.04, Fe 2.47, Ga1 −0.03, Ga2 −0.03 μB.", "The easiest direction is a. Spins along c cost 0.115 meV per magnetic atom more, and along b, the hardest, 0.154. The barrier between the first two is K = 0.189 MJ/m³, to within about 0.009 from the k-points and how they are summed.", "In meV per magnetic atom, the energy along c less that along a is made of +0.111 from spin–orbit coupling in second variation with smearing, +0.004 from removing the smearing and +0.000 from the dipolar fields between the atoms (without a sample's shape). Half the change in each element's spin–orbit energy is Mg +0.001, Fe +0.108, Ga +0.001. That splits what two elements cause together equally between them, and would add up to the first part if second order were exact.", "Orbital moments are means over a site's atoms, projected on orthogonalised (Löwdin) atomic orbitals, in second variation, and positive where parallel to the atom's spin.", "The dipolar part is summed over the spin density of the run without spin–orbit coupling. It leaves out each atom's field on itself, taking an atom to be all the points that lie nearest to it.", "In its projected form, r²SCAN sees the spin density only along the direction that is being tested, so a tilt of the spins away from that direction has no exchange field.", "The finest k-mesh has 1,440 points. The directions' energies are summed on it by tetrahedra, which have no smearing but converge more slowly with the k-mesh. The density, the spin and orbital moments and the elements' shares have a Gaussian smearing of 0.1 eV. The PAW data and the cutoff, of 561 eV, are the defaults of the DFT code."]}, "run_times": {"this_property": ["r²SCAN single point (12 atoms, 180 k-points, spin-polarised): 87 s on 4 vCPUs (Intel Xeon).", "NumPy and SciPy, dipolar sum over the spin density: 14 s on 4 vCPUs (Intel Xeon).", "r²SCAN single point with force-theorem magnetic anisotropy, continued from the converged state (12 atoms, 180 k-points, 1,440-point k-mesh for the non-self-consistent bands, spin-polarised): 11 min on 4 vCPUs (Intel Xeon).", "Together these used 50 vCPU-minutes."]}}